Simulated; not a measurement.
{"title": "HCl breaking the Ge–Ge dimer bond of (*Ge)₂(*GeH)GeH, on Ge(100)-(2×1), with one H on each dimer atom", "sort": "cleavage of a dimer bond", "process": "chemical etching, by neutral molecules or atoms in a vacuum, with no ions, light or solvent", "equation": "(*Ge)₂(*GeH)GeH + HCl(g) → (*Ge)₂GeHCl + *GeH₂", "notation": "A star marks an atom that is bound to the rest of the solid, a dot a dangling bond, and (g) one molecule or atom in the gas.", "surface": "Ge(100)-(2×1), with one H on each dimer atom.", "molecules": ["HCl, hydrogen chloride"], "series": [{"series": "A molecule breaks one of a surface atom's bonds (the proton's relay: none; the surface: Ge(100)-(2×1), with one H on each dimer atom; the site: 1; the bond: to *GeH (a dimer bond); the atom's end groups: H; the atom's bonds to the solid: 3)", "what_changes": "the etchant", "here": "HCl"}, {"series": "A molecule breaks one of a surface atom's bonds (the etchant: HCl; the proton's relay: none; the surface: Ge(100)-(2×1), with one H on each dimer atom; the site: 1; the atom's end groups: H; the atom's bonds to the solid: 3; the kind of bond: one to the solid)", "what_changes": "the bond", "here": "to *GeH (a dimer bond)"}, {"series": "A molecule breaks one of a surface atom's bonds (the etchant: HCl; the proton's relay: none; the surface: Ge(100)-(2×1), with one H on each dimer atom; the site: 1; the bond: to *GeH (a dimer bond); the atom's bonds to the solid: 3)", "what_changes": "the atom's end groups", "here": "H"}, {"series": "A molecule breaks one of a surface atom's bonds (the etchant: HCl; the proton's relay: none; the atom's end groups: H; the atom's bonds to the solid: 3; the kind of bond: one to the solid)", "what_changes": "the surface and its site, and where an atom has unlike bonds the one that breaks", "here": "Ge(100)-(2×1), with one H on each dimer atom; site 1; (*Ge)₂(*GeH)GeH; bond to *GeH (a dimer bond)"}], "method": {"slab": "The slab was cut from the bulk crystal, with 7 atomic layers and an H-capped back. The lowest 2 layers and their H are held. For this record DFT relaxed all but the 32 held atoms of the slab's 80 (Ge₅₆H₂₄), in a periodic cell of 11.31 by 11.31 Å at 90° (1.28 nm²) that is 25 Å high. The cell's sides and the held atoms' places were set beforehand, with our DFT code, another plane-wave PAW code.", "dft": "Plane-wave PAW DFT in VASP 6.6.1, with a cutoff of 500 eV, a 2×2 mesh of k-points shifted from Γ by 0.5 and 0.5 of a step, Gaussian smearing of 0.01 eV and a dipole correction. Each gas is one molecule in a box, at the same cutoff. The PAW datasets are VASP's Cl_h, Ge_GW, Ge_d and H_GW, whose projectors are applied in real space on slabs. Of an element's two, the one with the d shell as valence is for its atoms in the bonds that the search named, those that leave, those bound to N, O or F before the step, and a gas's. Structures were converged on r²SCAN+rVV10's own forces, to 0.045 eV/Å unless a doubt says otherwise, by our optimiser, in which a learned potential only chooses the next point. Each energy is then a single point from a fresh start, with its total moment held at a whole number. Where a closed shell on a slab had orbitals that polarise easily, or a narrow gap, a start with opposed moments was tried too, and a triplet if that won, if the gap was narrow or, in r²SCAN+rVV10, if one atom had filled and empty levels close together. A molecule with a small gap was tried at other total moments. Other methods began from r²SCAN+rVV10's moments, and on a slab kept an open shell's total. The lowest state is given, and that search can miss a lower one. The values in HSE06-D3(BJ), rev-vdW-DF2 and RPBE are such single points on r²SCAN+rVV10's structures, and not those methods' own minima or saddles. RPBE has no dispersion term, so can put a state that dispersion binds, as it does a large adsorbed molecule, far too high. Short launches in RPBE start each run, seed its spins, and print the charges of r²SCAN+rVV10's orbitals, which they then hold still. Their energies and forces, of which VASP can warn, aren't used. HSE06's exact exchange is on VASP's coarser grid (PRECFOCK = Fast), which by an estimate puts about 1% of such cases off by 0.02 to 0.05 eV, or over 10% of a small value.", "search": "Paths were searched with the potential PET-MAD (PET-MAD-S 1.6, learned from r²SCAN without spin), with D3(BJ) added. From 1 choice of reacting atoms it relaxed 108 poses with the bonds half made, tried to climb from 14 of them to saddles, and drove the bonds from 10 other starts, and found 20 paths, repeats included. 4 of the lowest paths were then tried in DFT. The record gives one that runs downhill from the gas if there is one, and otherwise the lowest, preferring those without side reactions. Each saddle has a negative curvature in DFT, and was followed down on both sides. A lower path, or another reaction altogether, may exist. Any barrier between the gas and the path's start wasn't searched for in DFT. Beside those counts, a second search from 31 new starts, with another learned potential, offered DFT two further paths. The lowest product was also sought by a second search, from new starts. DFT also relaxed an adsorbed form that an earlier search had met on this surface, for this step or another. That gave the adsorbed complex.", "clusters": "A value “on a cluster” is the slab's in HSE06-D3(BJ), plus the named method's less HSE06-D3(BJ)'s on H15ClGe9, which is cut from each structure around the reacting atoms, with H on its 12 cut bonds. A gas is its own cluster. Those runs are PySCF's, all-electron and scalar-relativistic (X2C), with density fitting and no counterpoise correction. The functionals are in x2c-TZVPPall with added diffuse functions, and the VV10 and rVV10 terms are evaluated on densities that were converged without them. Whatever the cluster leaves out, such as most of a molecule's binding by dispersion, stays the hybrid's. As a test of the cut, the change from r²SCAN+rVV10 to HSE06-D3(BJ) in the barrier differs by 0.03 eV between cluster and slab, or 2% of that value. In six steps of deposition, ωB97M-V's values on a cluster lay a mean 0.07 eV (6%) from its values on the whole slab in our DFT code, mostly binding more, and 0.19 eV (25%) for one adsorption.", "zero_point_terms": "They are harmonic, from the vibrations of 10 atoms at and around the reacting bonds, with all the others held. DFT's are from central differences of 0.03 Å, which soften the turning of an X–H, so that a free H₂'s or HF's reads up to about 200i cm⁻¹. "}, "known_errors": ["Where 17 saddles from the same search were set against experiments, mostly for small molecules on silicon and metals, r²SCAN+rVV10's energy from the gas was off by 0.38 eV on average (70% of their mean size), and too low in 16. Against seven measured activation energies of eliminations from silanes, halodisilanes and germanes in the gas, r²SCAN+rVV10 with zero-point terms was off by 0.18 eV on average (8%), and missed our mark on the changes between like reactions (0.28 eV off, or about 100% of their mean size). On those molecules ωB97M-V (7%) and CCSD(T) (5%) met our marks. The highest step of one atom's removal didn't predict the measured activation energies of eight whole etches of Si and SiO₂, and missed our mark. Three of those, all by halogens or their atoms, had a stage for which no path to a stable product was found, and the other five were off by 0.8 eV on average (about 80%). These checks, and any counts of repeated searches, are from calculations in our DFT code, another code. The quickest 26 of 28 steps that were searched afresh in both codes had the same sort of outcome, though in one a search found only a part of the path. Their r²SCAN+rVV10 barriers and other energies differed by a mean 0.018 eV (under 2%), and by at most 0.05 eV but for two reaction energies (0.13 and 0.28 eV), whose searches probably found different products. The other 2 weren't compared.", "In a random 44 steps with a whole barrier, a harder search from another seed moved that by a mean 0.04 eV (3%), and lowered no highest saddle by over 0.05 eV, but in two it found only a barrier 0.3 or 0.5 eV (5 or 48%) higher. Of eight with a partial or stray path, it lowered one by 1.05 eV (75% of those barriers' mean). Of 11 with no barrier, it gave a saddle in one. ", "Energies are electronic ones, extrapolated to no smearing, with no zero-point, thermal or entropy terms and no spin–orbit coupling. They hold for this slab and coverage, and the slab's size wasn't varied for this case."], "doubts": ["Some of these results are doubtful; see the notes after them."], "reacting_bonds": {"mechanism_searched": "The reacting Ge atom gains Cl, and the Ge atom from which it parts gains H.", "site_and_mechanism": "directly", "bonds_to_form": ["Ge49–Cl81", "Ge52–H82"], "bonds_to_break": ["Cl81–H82", "Ge49–Ge52"]}, "outcome": "One saddle was found on the path.", "values": [{"quantity": "barrier", "definition": "The energy of the saddle less that of the adsorbed complex. The path itself starts 0.04 eV above the latter, and no barrier between those two was calculated.", "eV": {"r²SCAN+rVV10": 1.4, "HSE06-D3(BJ)": 1.55, "rev-vdW-DF2": 1.28, "RPBE": 1.44, "ωB97M-V on a cluster": 1.67}, "agreement": "The slab's 3 methods with dispersion span 0.27 eV, or 19% of r²SCAN+rVV10's value.", "zero_point_term_to_add_eV": {"r²SCAN+rVV10": -0.07}}, {"quantity": "saddle's energy from the gas", "definition": "The energy of the saddle less that of the reactants apart. It's negative where the saddle lies below the gas's level.", "eV": {"r²SCAN+rVV10": 1.2, "HSE06-D3(BJ)": 1.29, "rev-vdW-DF2": 1.08, "RPBE": 1.59, "ωB97M-V on a cluster": 1.46}, "agreement": "The slab's 3 methods with dispersion agree on the sign, and span 0.21 eV, or 17% of r²SCAN+rVV10's value. RPBE, without dispersion, has the same sign as r²SCAN+rVV10.", "zero_point_term_to_add_eV": {"r²SCAN+rVV10": -0.04}}, {"quantity": "reverse barrier", "definition": "The energy of the saddle less that of the path's end.", "eV": {"r²SCAN+rVV10": 1.76, "HSE06-D3(BJ)": 1.88, "rev-vdW-DF2": 1.6, "RPBE": 1.69, "ωB97M-V on a cluster": 2.07}, "agreement": "The slab's 3 methods with dispersion span 0.28 eV, or 16% of r²SCAN+rVV10's value.", "zero_point_term_to_add_eV": {"r²SCAN+rVV10": -0.1}}, {"quantity": "largest rise", "definition": "Each method's own largest rise from one state to a later one, between the reactants and the products, among the states that it calculated. In r²SCAN+rVV10 it's from the adsorbed complex to the saddle.", "eV": {"r²SCAN+rVV10": 1.4, "HSE06-D3(BJ)": 1.55, "rev-vdW-DF2": 1.28, "RPBE": 1.59, "ωB97M-V on a cluster": 1.67}, "agreement": "The slab's 3 methods with dispersion span 0.27 eV, or 19% of r²SCAN+rVV10's value.", "zero_point_term_to_add_eV": {"r²SCAN+rVV10": -0.07}}, {"quantity": "adsorption energy", "definition": "The energy of the adsorbed complex less that of the reactants apart. It's negative where the gas binds, before it reacts. Only places near the reacting sites were searched.", "eV": {"r²SCAN+rVV10": -0.2, "HSE06-D3(BJ)": -0.25, "rev-vdW-DF2": -0.2, "RPBE": 0.15, "ωB97M-V on a cluster": -0.21}, "agreement": "The slab's 3 methods with dispersion agree on the sign, and span 0.05 eV, or 25% of r²SCAN+rVV10's value. RPBE, without dispersion, has the opposite sign to r²SCAN+rVV10.", "zero_point_term_to_add_eV": {"r²SCAN+rVV10": 0.03}}, {"quantity": "reaction energy", "definition": "The energy of the path's end less that of the reactants apart. It's negative where the step releases energy. The product is the minimum in which this path ends, and may not be the lowest.", "eV": {"r²SCAN+rVV10": -0.57, "HSE06-D3(BJ)": -0.58, "rev-vdW-DF2": -0.52, "RPBE": -0.1, "ωB97M-V on a cluster": -0.61}, "agreement": "The slab's 3 methods with dispersion agree on the sign, and span 0.06 eV, or 11% of r²SCAN+rVV10's value. RPBE, without dispersion, has the same sign as r²SCAN+rVV10.", "zero_point_term_to_add_eV": {"r²SCAN+rVV10": 0.05}}, {"quantity": "reaction energy to the lowest product found", "definition": "The same equation's energy, to the lowest product found, which was built from another form of it by exchanging two groups on the reacting atom, and relaxed by DFT. No path to that product was calculated. This case's series take this value. Its route or site: directly. In it Ge49 is bonded to H73, Cl81, Ge41 and Ge42; Ge52 is bonded to H82, H76, Ge44 and Ge45; Cl81 is bonded to Ge49; H82 is bonded to Ge52.", "eV": {"r²SCAN+rVV10": -0.62, "HSE06-D3(BJ)": -0.64, "rev-vdW-DF2": -0.56, "RPBE": -0.06}, "agreement": "The slab's 3 methods with dispersion agree on the sign, and span 0.08 eV, or 13% of r²SCAN+rVV10's value. RPBE, without dispersion, has the same sign as r²SCAN+rVV10."}], "rate_constants": {"about": "log₁₀ of rates in s⁻¹ over one saddle at one site, by harmonic transition-state theory. Each takes its method's energies, and r²SCAN+rVV10's quantum vibrations of the atoms that the zero-point terms cover, with those under 50 cm⁻¹ raised to that. The spread is that of the methods with dispersion. It isn't the whole error, since tunnelling, other paths, anharmonic motion and the other atoms' entropy are left out. None is given where a barrier is too low for the theory, or from a molecule that the method binds by under 3kT. They haven't been checked against measurements, and aren't rates of growth or etching.", "tables": [{"of": "From the gas over the saddle. It's for a free site and an ideal gas at 1 Torr, and holds while adsorbed molecules mostly desorb again. None is given where they would mostly fill the site.", "rates": [{"celsius": 25, "log10_per_second": {"r²SCAN+rVV10": -16.5, "HSE06-D3(BJ)": -18.1, "rev-vdW-DF2": -14.5, "RPBE": -23.1, "ωB97M-V on a cluster": -20.9}, "spread_in_decades": 6.4}, {"celsius": 250, "log10_per_second": {"r²SCAN+rVV10": -8.0, "HSE06-D3(BJ)": -8.9, "rev-vdW-DF2": -6.9, "RPBE": -11.8, "ωB97M-V on a cluster": -10.5}, "spread_in_decades": 3.6}, {"celsius": 600, "log10_per_second": {"r²SCAN+rVV10": -3.3, "HSE06-D3(BJ)": -3.9, "rev-vdW-DF2": -2.7, "RPBE": -5.6, "ωB97M-V on a cluster": -4.8}, "spread_in_decades": 2.1}]}, {"of": "From the adsorbed complex over the saddle. The molecule can desorb instead, so this doesn't rank gases by how readily they react.", "rates": [{"celsius": 25, "log10_per_second": {"r²SCAN+rVV10": -10.4, "HSE06-D3(BJ)": -12.9, "rev-vdW-DF2": -8.4, "RPBE": null, "ωB97M-V on a cluster": -14.9}, "spread_in_decades": 6.5}, {"celsius": 250, "log10_per_second": {"r²SCAN+rVV10": -0.7, "HSE06-D3(BJ)": -2.1, "rev-vdW-DF2": 0.4, "RPBE": null, "ωB97M-V on a cluster": -3.3}, "spread_in_decades": 3.7}]}, {"of": "Backwards from the path's end over the saddle.", "rates": [{"celsius": 25, "log10_per_second": {"r²SCAN+rVV10": -15.7, "HSE06-D3(BJ)": -17.6, "rev-vdW-DF2": -13.0, "RPBE": -14.5, "ωB97M-V on a cluster": -20.8}, "spread_in_decades": 7.8}, {"celsius": 250, "log10_per_second": {"r²SCAN+rVV10": -3.4, "HSE06-D3(BJ)": -4.5, "rev-vdW-DF2": -1.8, "RPBE": -2.7, "ωB97M-V on a cluster": -6.3}, "spread_in_decades": 4.5}, {"celsius": 600, "log10_per_second": {"r²SCAN+rVV10": 3.2, "HSE06-D3(BJ)": 2.6, "rev-vdW-DF2": 4.2, "RPBE": 3.7, "ωB97M-V on a cluster": 1.5}, "spread_in_decades": 2.7}]}]}, "states": {"about": "All of these are r²SCAN+rVV10's, unless a key names another method. An atom's number is its place in the cell, and a bonded neighbour is any atom within about 1.3 times the sum of the covalent radii, which at a saddle can be a mere contact. Energies count from the surface before the step, with any arriving gas far away. An imaginary wavenumber is from DFT's curvature along a direction that the optimiser's model gave, so its size is roughly a lower limit. Stiff vibrations are the harmonic ones above 1300 cm⁻¹, of the atoms around the reacting bonds alone. A slab's gap and edges are those of the whole thin slab at its k-points, surface states and underside included, so they aren't the material's own. Those points omit Γ, so they can overstate even the slab's gap, and serve only to compare states. Where a molecule has no bound empty level, its LUMO is a state of its box. The dipole is the whole cell's, and is positive where its positive end is on top. Bader's charges are left out where their basins were doubtful, and on a slab with covalent bonds between like atoms, where their signs can mislead. Hirshfeld's are on another scale, and are usually several times smaller. ", "in_order": [{"state": "the surface before the step", "is": "a minimum", "lengths_Å": {"Ge49–Ge52": 2.5}, "stiff_vibrations_per_cm": [2048, 2055], "bonded_neighbours_Å": {"Ge49": "H73 1.54, Ge42 2.45, Ge41 2.45, Ge52 2.50", "Ge52": "H76 1.54, Ge44 2.45, Ge45 2.45, Ge49 2.50"}, "hirshfeld_charges_e": {"Ge49": 0.06, "Ge52": 0.06}, "gap_eV": {"r²SCAN+rVV10": 1.38, "HSE06-D3(BJ)": 1.74}, "band_edges_from_the_vacuum_eV": {"r²SCAN+rVV10": {"highest_filled": -4.92, "lowest_empty": -3.54}, "HSE06-D3(BJ)": {"highest_filled": -5.11, "lowest_empty": -3.37}}, "dipole_e_Å": -0.02}, {"state": "the arriving gas", "is": "a molecule of HCl", "lengths_Å": {"Cl81–H82": 1.28}, "stiff_vibrations_per_cm": [2979], "bonded_neighbours_Å": {"Cl81": "H82 1.28", "H82": "Cl81 1.28"}, "hirshfeld_charges_e": {"Cl81": -0.11, "H82": 0.11}, "homo_lumo_gap_eV": {"r²SCAN+rVV10": 7.79, "HSE06-D3(BJ)": 8.3}}, {"state": "the adsorbed complex", "is": "a minimum off the path, the lowest that was found with the gas whole, which may lie at another site", "energy_eV": -0.2, "lengths_Å": {"Cl81–H82": 1.29, "H82–H73": 1.86, "H82–Ge49": 2.92}, "stiff_vibrations_per_cm": [1973, 2057, 2782], "bonded_neighbours_Å": {"Ge49": "H73 1.55, Ge42 2.45, Ge41 2.45, Ge52 2.50", "H73": "Ge49 1.55", "Cl81": "H82 1.29", "H82": "Cl81 1.29"}, "hirshfeld_charges_e": {"Ge49": 0.06, "H73": -0.07, "Cl81": -0.06, "H82": 0.08}, "gap_eV": {"r²SCAN+rVV10": 1.38, "HSE06-D3(BJ)": 1.74}, "dipole_e_Å": -0.09}, {"state": "the path's start", "is": "a minimum", "energy_eV": -0.16, "lengths_Å": {"Ge49–Cl81": 4.08, "Ge52–H82": 2.94, "Cl81–H82": 1.29, "Ge49–Ge52": 2.5}}, {"state": "the saddle", "is": "a saddle", "energy_eV": 1.2, "lengths_Å": {"Ge49–Cl81": 3.22, "Ge52–H82": 1.78, "Cl81–H82": 1.96, "Ge49–Ge52": 3.09}, "angles_deg": {"H82–Cl81–Ge49": 29, "Ge52–Ge49–Cl81": 61, "Cl81–H82–Ge52": 119, "Ge49–Ge52–H82": 30}, "imaginary_wavenumber_per_cm": 628, "stiff_vibrations_per_cm": [1352, 2089, 2092], "bonded_neighbours_Å": {"Ge49": "H73 1.53, H82 1.78, Ge41 2.44, Ge42 2.45", "Ge52": "H76 1.53, H82 1.78, Ge44 2.44, Ge45 2.45", "Cl81": "none", "H82": "Ge52 1.78, Ge49 1.78"}, "hirshfeld_charges_e": {"Ge49": 0.15, "Ge52": 0.15, "Cl81": -0.29, "H82": -0.04}, "gap_eV": {"r²SCAN+rVV10": 1.3, "HSE06-D3(BJ)": 1.71}, "dipole_e_Å": -0.51}, {"state": "the path's end", "is": "a minimum", "energy_eV": -0.57, "lengths_Å": {"Ge49–Cl81": 2.19, "Ge52–H82": 1.53, "Cl81–H82": 2.75, "Ge49–Ge52": 4.52}, "stiff_vibrations_per_cm": [2036, 2061, 2142], "bonded_neighbours_Å": {"Ge49": "H73 1.55, Cl81 2.19, Ge41 2.44, Ge42 2.44", "Ge52": "H82 1.53, H76 1.54, Ge44 2.43, Ge45 2.43", "Cl81": "Ge49 2.19", "H82": "Ge52 1.53"}, "hirshfeld_charges_e": {"Ge49": 0.15, "Ge52": 0.1, "Cl81": -0.15, "H82": -0.06}, "gap_eV": {"r²SCAN+rVV10": 1.49, "HSE06-D3(BJ)": 1.86}, "dipole_e_Å": -0.22}]}, "structures": {"about": "Positions in Å of the reacting groups and the atoms that hold them, with the vacuum along +z. The minima and saddles are r²SCAN+rVV10's. The slab is periodic in its plane, so two bonded atoms may be printed a cell apart.", "the path's start": "Ge41 4.32 4.16 14.02; Ge42 7.16 6.99 14.03; Ge44 6.98 1.48 14.01; Ge45 9.82 4.33 14.03; Ge49 6.18 5.13 15.29; Ge52 7.94 3.36 15.26; H73 5.78 5.49 16.73; H76 8.32 2.95 16.71; Cl81 8.52 5.55 18.60; H82 8.38 4.45 17.96", "the saddle": "Ge41 4.28 4.12 13.97; Ge42 7.17 7.04 14.07; Ge44 6.95 1.47 13.97; Ge45 9.86 4.34 14.08; Ge49 5.94 5.32 15.30; Ge52 8.12 3.13 15.30; H73 5.40 5.65 16.69; H76 8.46 2.59 16.70; Cl81 8.39 5.57 17.38; H82 7.38 4.57 16.04", "the path's end": "Ge41 4.26 4.16 14.02; Ge42 7.15 7.05 14.02; Ge44 7.03 1.45 14.03; Ge45 9.87 4.28 14.03; Ge49 5.44 5.87 15.31; Ge52 8.64 2.68 15.38; H73 4.39 6.92 15.70; H76 9.68 1.63 15.82; Cl81 6.13 5.18 17.26; H82 8.03 3.29 16.64"}, "notes_on_the_results": {"doubts": ["Another proposed path, which might be lower, came to nothing in DFT. It reacted in another way first."]}, "run_times": ["search for the step's paths with the learned potential PET-MAD and D3(BJ) (82 atoms): 1,871 s on 16 vCPUs (AMD EPYC).", "starts for a second search with the learned potential PET-MAD and D3(BJ) (82 atoms): 261 s on 8 vCPUs (AMD EPYC).", "searches for saddles and their ends with a learned potential, and not DFT (82 atoms): 82 s on one shared H100.", "single points on a second search's paths with the learned potential PET-MAD and D3(BJ) (82 atoms): 42 s on 4 vCPUs (AMD EPYC).", "search for the lowest product with the learned potential PET-MAD and D3(BJ) (82 atoms): 191 s on 16 vCPUs (AMD EPYC).", "first guesses at the step's saddles with the learned potential PET-MAD and D3(BJ) (82 atoms): 356 s on 16 vCPUs (AMD EPYC).", "relaxations with a learned potential, and not DFT (82 atoms): 29 s on one shared H100.", "checks of the proposed structures with the learned potential PET-MAD and D3(BJ) (82 atoms): 23 s on 8 vCPUs (AMD EPYC).", "single points of a molecule or a capped cluster in HSE06-D3(BJ), ωB97M-V, r²SCAN+rVV10, in a triple-zeta basis, in PySCF, 4 runs (23 to 25 atoms): 350 to 520 s each on 16 vCPUs (AMD EPYC, Intel Xeon).", "single points of a molecule or a capped cluster in HSE06-D3(BJ), ωB97M-V, r²SCAN+rVV10, in a triple-zeta basis, in PySCF (2 atoms): 6 s on 8 vCPUs (AMD EPYC)."]}